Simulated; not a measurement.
{"formula": "BiSI", "space_group": "P2_1/m", "property": "relaxed structure and formation energy", "method": {"name": "r²SCAN+rVV10", "program": "dft", "known_error": "On layered crystals in our tests, it missed measured formation enthalpies by 0.08 eV per atom and volumes by 1.9% on average. Its competing phases and elements may have used any of our builds. Put on one zero, their energies agreed within 0.13 meV per atom in nine of ten, but about one magnetic run in fifty ended in another state."}, "notes": ["A learned potential took the relaxation's first steps, and DFT finished it. No distortion of lower symmetry was looked for, except any that an order of spins or orbitals brings, so the crystal may be unstable against one.", "The values with spin–orbit coupling rest on a further run, with no atom moved. All the others leave it out. In our tests on four compounds of Pb, formation energies lay 0.12 eV per atom below measured enthalpies on average without the coupling, and 0.03 below with it.", "The hull is built from a list of measured and predicted phases of these elements, in the same method. Most of those were relaxed by a learned potential and then loosely by DFT, which in a few left the potential's cell as it was.", "Without spin–orbit coupling, which lowers free atoms of Tl, Pb, Bi and Po, the cohesive energy is too high.", "Without spin–orbit coupling, the gap in r²SCAN+rVV10 of a compound of Pb, Bi or Po can be far wider than the real one, as it is in PbTe and Bi₂Te₃.", "With spin–orbit coupling a gap in r²SCAN+rVV10 is usually too narrow, so it needn't be nearer the real one than the gap without."], "values": {"formation_energy_eV_per_atom": -0.468, "energy_above_hull_meV_per_atom": 33, "cohesive_energy_eV_per_atom": 2.83, "band_gap_eV": 1.79, "gap_is_direct": false, "least_direct_gap_eV": 2.04, "density_g_per_cm3": 5.86, "volume_Å3_per_atom": 34.75, "magnetic_order": "none", "formation_energy_with_spin_orbit_eV_per_atom": -0.361, "band_gap_with_spin_orbit_eV": 1.02, "least_direct_gap_with_spin_orbit_eV": 1.19, "dimensions_of_bonding": 2, "is_polar": false, "nearest_neighbours_Å": {"Bi–S": 2.66, "Bi–I": 3.22}, "neighbours": {"Bi": "3 S (1 at 2.66 and 2 at 2.74 Å) and 3 I (2 at 3.22 and 1 at 3.35 Å) [BiS₃I₃ octahedron, angles 80 to 99°]", "S": "3 Bi (1 at 2.66 and 2 at 2.74 Å)", "I": "3 Bi (2 at 3.22 and 1 at 3.35 Å)"}, "shortest_distances_of_other_pairs_Å": {"Bi–Bi": 3.85}, "lowest_mixture_of_other_formulas": [{"formula": "Bi2S3", "space_group": "Pnma", "share_of_atoms": 0.556, "formation_energy_eV_per_atom": -0.454, "structure_is_from": "the Materials Project"}, {"formula": "BiI3", "space_group": "R-3", "share_of_atoms": 0.444, "formation_energy_eV_per_atom": -0.513, "structure_is_from": "the Materials Project"}], "energy_above_that_mixture_meV_per_atom": 12}, "measured": ["Measured on BiSI (Pnma): band gap 1.59 eV.", "Measured on BiSI (Pnma): band gap 1.5 eV (powder, room-temperature diffuse reflectance).", "Measured on BiSI (paraelectric phase I, Pnma): density 6.6 g/cm³.", "Measured on BiSI (Pnma): density 6.87 g/cm³ (298 K, X-ray).", "Measured on BiSI (Pnma): formation enthalpy -121.7 kJ/mol (powder, 298 K, EMF of concentration cells).", "Measured on BiSI (Pnma): formation enthalpy -121.2 kJ/mol (powder, 298 K, EMF with an ionic-liquid electrolyte).", "Measured on BiSI (Pnma): optical gap 1.58 eV (light polarised E perpendicular to c).", "Measured on BiSI (Pnma): smallest direct gap 1.63 eV (room-temperature photoluminescence peak).", "Measured on BiSI (Pnma): volume 29.62 Å³/atom (diffraction)."], "structure": {"cell": {"a": 7.41, "b": 4.157, "c": 6.785, "beta": 93.94}, "sites": [["Bi", "2e", 0.2188, 0.25, 0.0166], ["S", "2e", 0.9185, 0.25, 0.7777], ["I", "2e", 0.6149, 0.25, 0.2859]], "relaxed_in": "r²SCAN+rVV10", "before_relaxation": {"source": "a calculated one from the Open Quantum Materials Database", "space_group": "P2_1/m", "cell": {"a": 7.445, "b": 4.215, "c": 7.714, "beta": 95.19}, "sites": [["Bi", "2e", 0.2201, 0.25, 0.0055], ["S", "2e", 0.905, 0.25, 0.8084], ["I", "2e", 0.6139, 0.25, 0.2595]]}}, "notes_on_the_results": {"notes": ["Through its 3 S and 3 I, Bi shares edges with 6 Bi.", "The strongest bonds, judged by their lengths, form layers, and the shortest contact between those is S–I at 3.89 Å.", "The formation energy is relative to rhombohedral Bi, orthorhombic S₈ and solid I₂.", "The crystal lies 33 meV per atom above another structure of this formula, a measured one (COD 1535800) in space group Pnma. That structure has a formation energy of −0.501 eV per atom and 30.9 Å³ per atom, and is listed with 12 atoms in its primitive cell. On its own mesh of k-points, that structure's gap is 2.1 eV in r²SCAN+rVV10.", "No moments survive from a start with parallel spins.", "The band gap is indirect, from a point near k = (0.5, 0.14, 0) to the zone-boundary point k = (0, 0, 0.5). The least direct gap lies at the zone-boundary point k = (0, 0, 0.5). Here k is in the reciprocal axes of the conventional cell."]}, "run_times": {"relaxation_and_ground_state": ["The learned potential PET-MAD, first guess at the structure, which DFT may not use (6 atoms): 16 s on 4 vCPUs (AMD EPYC).", "r²SCAN+rVV10 single point, 2 runs (6 atoms): 8 s (32 k-points) and 20 s (48 k-points, spin-polarised) on 4 vCPUs (Intel Xeon).", "r²SCAN+rVV10 relaxation, 2 runs (6 atoms, 48 k-points): 18 s (4 steps) and 44 s (9 steps) on 4 vCPUs (Intel Xeon).", "r²SCAN+rVV10 relaxation (6 atoms, 180 k-points, 2 steps): 4 s on 16 vCPUs (AMD EPYC).", "r²SCAN+rVV10 single point with band energies, 2 runs (6 atoms, 48 k-points): 16 s (bands at 102 k-points) and 22 s (bands at 39 k-points) on 4 vCPUs (Intel Xeon).", "r²SCAN+rVV10+SOC single point with band energies, 2 runs (6 atoms, 32 k-points): 7 s (bands at 13 k-points) and 7 s (with a search for the band edges over many further k-points) on 16 vCPUs (Intel Xeon).", "Together these used 14 vCPU-minutes."]}}